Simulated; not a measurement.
{"formula": "NiRu2Pt2", "space_group": "I4/mmm", "property": "band gap", "method": {"name": "HSE06, without phonons or spin–orbit coupling", "program": "dft", "known_error": "In our tests HSE06 closed several narrow gaps, of up to 0.3 eV, and an optical one of 0.75 eV. A zero can also be false where the real crystal has a lower symmetry."}, "notes": ["The remaining notes are on the crystal's structure and ground state.", "r²SCAN can give a metal moments that are too large, or that the real one lacks, and can choose the wrong order."], "caution": "The crystal's structure or ground state is in some doubt; see the notes after the results.", "values": {"band_gap_eV": 0.0}, "structure": {"cell": {"a": 2.705, "c": 18.727}, "sites": [["Ni", "2a", 0, 0, 0], ["Ru", "4e", 0, 0, 0.2036], ["Pt", "4e", 0, 0, 0.4041]], "relaxed_in": "r²SCAN", "starting_structure": "a calculated one from the Alexandria database"}, "ground_state": {"method": "r²SCAN", "program": "dft", "energy_above_hull_meV_per_atom": 26, "band_gap_eV": 0.0, "band_gap_with_spin_orbit_eV": 0.0, "magnetic_order": "ferromagnetic", "kind_of_order_is_decided_in_this_method": false}, "notes_on_the_results": {"notes": ["Neither spin has a gap at the Fermi level in HSE06.", "The remaining notes are on the crystal's structure and ground state.", "The magnetic order is undecided, since the lowest states are too close to rank with confidence."]}, "run_times": {"this_property": ["HSE06 single point with band energies (5 atoms, 200 k-points, bands at 7 k-points, spin-polarised): 29 s on 16 vCPUs (AMD EPYC).", "HSE06 single point (5 atoms, 200 k-points, spin-polarised): 21 s on 16 vCPUs (AMD EPYC).", "Together these used 13 vCPU-minutes."]}}